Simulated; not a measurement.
{"formula": "La3Te4", "space_group": "I-43d", "property": "sound speeds, the Debye temperature, and rough estimates of the thermal conductivity", "method": {"name": "Christoffel's equation for sound, starting from the crystal as relaxed in r²SCAN+D4", "program": "dft", "run_in": "r²SCAN+D4", "by_quantity": ["Debye temperature, longitudinal speed of sound, transverse speed of sound: r²SCAN+D4, from the elastic constants"], "in_general": "The elastic constants, from strained cells in the ground state's own method, give the speeds and the Debye temperature. Cahill's model gives the conductivity of a glass, and Slack's formula a rough one for the crystal, with no scattering calculated and the anharmonicity guessed from Poisson's ratio. In our test on 51 measured crystals, with r²SCAN's elastic constants, Slack's was typically off by a factor of 2.6, either way. The ground state's own program gives the stresses. Our own scripts fit the elastic constants to them, and apply the published formulas."}, "caution": "Some of these results are doubtful; see the notes after them.", "structure": {"cell": {"a": 9.675}, "sites": [["La", "12a", 0.375, 0, 0.25], ["Te", "16c", 0.0753, 0.0753, 0.0753]], "relaxed_in": "r²SCAN+D4", "starting_structure": "a measured one from the Crystallography Open Database"}, "values": {"longitudinal_sound_speed_of_a_polycrystal_in_km/s": 3.6, "shear_sound_speed_of_a_polycrystal_in_km/s": 1.88, "Debye_mean_of_the_sound_speeds_in_km/s": 2.1, "highest_sound_speed_in_any_direction_in_km/s": 3.72, "lowest_sound_speed_in_any_direction_in_km/s": 1.78, "acoustic_impedance_of_a_polycrystal_in_MRayl": 24.5, "Debye_temperature_from_the_elastic_constants_in_K": 196, "least_lattice_thermal_conductivity_at_300_K_by_Cahill's_model_in_W/(m_K)": 0.39, "lattice_thermal_conductivity_at_300_K_by_Slack's_formula_in_W/(m_K)": null}, "notes_on_the_results": {"notes": ["Sound, from the elastic constants by the DFT code's r²SCAN+D4: in a polycrystal 3.60 km/s lengthwise and 1.88 in shear, from a bulk modulus of 55.9 GPa, a shear modulus of 24.1 GPa and a density of 6.80 g/cm³. Its acoustic impedance is 24.5 MRayl.", "The three waves' speeds in km/s are 3.72, 1.78 and 1.78 along a. Over all directions they range from 1.78 to 3.72.", "Debye temperature: 196 K, from a mean speed of 2.10 km/s, which is over the single crystal's directions and weights the slowest waves most.", "Cahill's model gives 0.39 W/(m K) at 300 K for the conductivity that its lattice would have as a glass, which is roughly the least that it could have.", "In r²SCAN+D4 it is a metal, whose electrons carry and scatter heat, so Slack's estimate is left out.", "A strain moves atoms by up to 0.07 Å, so a constant may depend on the strain's size.", "A scan of these strained cells with the program dftd4 found no sharp step in D4."]}, "run_times": {"this_calculation": ["r²SCAN+D4 relaxation in a fixed cell for the elastic constants, 3 runs (14 atoms, 8×8×8 k-mesh): from 28 s (2 steps) to 3.4 min (6 steps) on 16 vCPUs (AMD EPYC), summing to 6.8 min.", "r²SCAN+D4 single point for the elastic constants (14 atoms, 8×8×8 k-mesh): 22 s on 16 vCPUs (AMD EPYC).", "dftd4, D4 dispersion coefficients under strain (14 atoms): 1 s on 4 vCPUs (AMD EPYC).", "Together these used 1.9 vCPU-hours."]}}